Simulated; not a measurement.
{"formula": "GaUCl6", "space_group": "C2/m", "property": "magnetic ground state among collinear orders", "method": {"name": "r²SCAN+rVV10", "program": "dft", "known_error": "On compounds of Ce, Yb and the actinides in our tests, it told rightly whether a magnet has a net moment or is an antiferromagnet in 29 of 41, and gave moments to 30 of 43 that have no magnetic order. Its competing phases and elements may have used any of our builds. Put on one zero, their energies agreed within 0.13 meV per atom in nine of ten, but about one magnetic run in fifty ended in another state."}, "notes": ["The moments are spins alone, and a site's is that within a sphere whose radius is about 0.4 of its atom's shortest bond.", "A label such as Cl1 counts that element's sites, in the structure's order.", "The values with spin–orbit coupling rest on a further run, with no atom moved and the spins started along c. All the others leave it out. A small change in an actinide's spin doesn't show that the coupling matters little.", "A partly filled 5f shell has several states in r²SCAN, and a calculation can end in one that is up to 0.1 eV per atom above the lowest, with another gap and another ranking of the magnetic orders. In our tests against measurement, r²SCAN bound uranium's fluorides and chlorides too strongly, by 0.06 to 0.24 eV per atom, and most at its highest valences.", "The moments on uranium are the spins alone, without the orbital moment, which opposes the spin and is usually as large or larger. The real moments on uranium, and their order, may be quite different, or they may vanish.", "r²SCAN puts the filled 5f levels of uranium too high and the empty ones too low, so the real gap may be much wider than r²SCAN's, as it was by 1.5 to 2 eV in our tests of three dioxides.", "With spin–orbit coupling a gap in r²SCAN+rVV10 is usually too narrow, so it needn't be nearer the real one than the gap without."], "caution": "Some of these results are doubtful; see the notes after them.", "structure": {"cell": {"a": 6.938, "b": 10.63, "c": 6.663, "beta": 104.55}, "sites": [["Ga", "2a", 0, 0, 0], ["U", "2d", 0, 0.5, 0.5], ["Cl", "4i", 0.2397, 0, 0.7054], ["Cl", "8j", 0.1996, 0.336, 0.7419]], "relaxed_in": "r²SCAN+rVV10", "starting_structure": "a calculated one from the Alexandria database"}, "values": {"magnetic_order": "antiferromagnetic", "kind_of_order_is_decided_in_this_method": true, "net_moment_μB_per_formula_unit": 0.0, "site_moments_μB": {"U": [1.12, -1.12], "Cl1": [0.03, -0.03], "Cl2": [0.04, -0.04]}, "with_spin_orbit": {"sizes_of_spin_moments_μB": {"U": 1.03}}, "without_it_on_the_same_k_points": {"sizes_of_spin_moments_μB": {"U": 1.12}}, "list_of_orders": [{"order": "the ground state's order (spins opposed in half of the U–U pairs at 6.35 Å and none at 6.66 Å)", "energy_meV_per_magnetic_atom": -2.3}, {"order": "spins opposed in none of the U–U pairs at 6.35 Å and all at 6.66 Å", "energy_meV_per_magnetic_atom": -2.1}, {"order": "spins opposed in all of the U–U pairs at 6.35 Å and all at 6.66 Å", "energy_meV_per_magnetic_atom": -2.0}, {"order": "spins opposed in half of the U–U pairs at 6.35 Å and all at 6.66 Å", "energy_meV_per_magnetic_atom": -1.0}, {"order": "parallel spins", "energy_meV_per_magnetic_atom": 0}]}, "ground_state": {"method": "r²SCAN+rVV10", "program": "dft", "energy_above_hull_meV_per_atom": 160}, "notes_on_the_results": {"notes": ["By their coarse meshes of k-points, the list's energies can be several meV off.", "Spins are opposed in half of the U–U pairs at 6.35 Å and in none at 6.66 Å. The spins form alternating (110) layers, 5.7 Å apart. With its spins parallel, the net moment is 1.00 μB per formula unit, which counts the spin outside the spheres too.", "This is the lowest state found from 11 collinear starts. The list's distances and energies, per U, are from rougher runs with fewer k-points, on the structure relaxed from parallel spins. With the full k-points, and relaxed only where that promised a gain, this state lies 2.4 meV per U below parallel spins. Relaxing this order promised next to no gain, so its structure is the one to which the parallel start relaxed. The list leaves out further states, from 0.0 up."]}}